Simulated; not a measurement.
{"formula": "La2Rh4AgSb3", "space_group": "P-4m2", "property": "plasma frequency and Fermi velocity", "method": {"name": "r²SCAN", "program": "The DFT code and BoltzTraP2 26.3.1", "known_error": "In our tests on 28 metals, its plasma frequencies missed the measured ones by 13% in the median and were mostly too high, most of all in the magnets Fe and FeSn, at 1.7 and 2.6 times the measured."}, "notes": ["BoltzTraP2 interpolated the bands from 252 irreducible k-points. The sums over the Fermi surface are at 300 K, without spin–orbit coupling. The plasma frequency is Drude's, unscreened. All electrons are taken to have one mean free path λ, which isn't calculated. Correlations that make electrons heavier are left out."], "values": {"plasma_frequency_eV": 3.04, "rms_fermi_velocity_1e5_m_per_s": 4.32, "resistivity_times_mean_free_path_1e-16_ohm_m2": 24.9, "lowest_plasma_frequency_eV": 2.41, "highest_plasma_frequency_eV": 3.31, "resistivity_times_mean_free_path_along_best_axis_1e-16_ohm_m2": 20.1, "resistivity_times_mean_free_path_along_worst_axis_1e-16_ohm_m2": 47.7}, "structure": {"cell": {"a": 4.395, "c": 11.006}, "sites": [["La", "2g", 0, 0.5, 0.2596], ["Rh", "1a", 0, 0, 0], ["Rh", "1b", 0.5, 0.5, 0], ["Rh", "2g", 0, 0.5, 0.6382], ["Ag", "1c", 0.5, 0.5, 0.5], ["Sb", "1d", 0, 0, 0.5], ["Sb", "2g", 0, 0.5, 0.8684]], "relaxed_in": "r²SCAN", "starting_structure": "a calculated one from the Alexandria database"}, "ground_state": {"method": "r²SCAN", "program": "dft", "energy_above_hull_meV_per_atom": 0, "magnetic_order": "none"}, "notes_on_the_results": {"notes": ["The plasma frequency is 3.31 eV in the ab plane and 2.41 along c, with a root mean square of 3.04. On their own k-mesh, these sums have 0.40 states per eV and atom at the Fermi level.", "The resistivity times λ is 20.1 × 10⁻¹⁶ Ω m² in the ab plane and 47.7 along c, with a harmonic mean of 24.9."]}, "run_times": {"this_property": ["r²SCAN single point with band energies (10 atoms, 200 k-points, bands at 50 k-points): 27 s on 4 vCPUs (AMD EPYC).", "r²SCAN single point with band energies, 4 runs (10 atoms, 200 k-points): from 15 s (bands at 105 k-points) to 37 s (bands at 320 k-points) on 16 vCPUs (AMD EPYC), summing to 1.9 min.", "BoltzTraP2, band interpolation and Boltzmann transport, 3 runs (10 atoms, 7 bands): from 3 s (105 irreducible k-points) to 4 s (252 irreducible k-points) on 4 vCPUs (AMD EPYC), summing to 11 s.", "Together these used 33 vCPU-minutes."]}}